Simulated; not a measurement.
{"material": "LaZn on 3C-SiC(110)", "family": "contacts to silicon carbide", "design": {"semiconductor": "3C-SiC", "face": "(110)", "contact": "LaZn"}, "name": "LaZn on 3C-SiC(110)", "semiconductor": "3C-SiC", "semiconductor_face": "(110)", "contact": "LaZn", "contact_structure": "relaxed from COD 9008827", "contact_space_group": "Pm-3m", "spin": "none, so any magnetic order is left out", "terminating_element": null, "segregated_element": null, "method": "Periodic cells of alternating semiconductor and contact, each with two interfaces and its own orientation of the contact, which takes the strain. The learned potential PET-MAD chose each cell's endings and arrangement. Our DFT code then relaxed all but the semiconductor's middle in r²SCAN (PAW, 480 eV). A barrier joins r²SCAN's Fermi level to the bulk's HSE06 band edges through the electrostatic potential in that middle, with spin–orbit coupling in the valence edge. It and the interface energy are means of the cell's two interfaces. The interface energy is against the bulk semiconductor and the strained contact, whose strain energy is the learned potential's, at the chemical potentials given, which are in the middle of any range that is left free, and against the pure element for any added atoms. That with no reservoir has each cell at the potentials that favour it least, of those that the two crystals allow. A relaxation has settled once its forces are under 0.12 eV/Å and the next step promises under 0.03 eV, or once they are under 0.35 eV/Å and two steps have gained under 0.03 eV.", "check_against_measurements": {"summary": "This method failed its comparison with measurements on such contacts. Against 8 published barriers of cleanly laid or reacted contacts on bare 6H-SiC, it was 0.39 eV off (root mean square), and 0.18 eV too high on average. Seven more, on oxygen-covered 3C-SiC, were 0.71 eV too low. Over all 15, the difference between two contacts was 0.51 eV off, which is worse than the 0.41 eV of predicting none, and had the right sign in only 12 of 23 pairs that differ by 0.2 eV or more. Most compounds, and interface energies, are unchecked. The calculated gaps are 0.11 to 0.14 eV under the measured ones in Hara's thesis (Kyoto University). So these values are this method's, and aren't known to be a real contact's.", "properties": {}}, "notes": ["with one cell, the barrier is that of the arrangement found, and another search could give a different one", "every interface is clean and at 0 K; the search lets the outer 3 to 4 Å of each crystal mix, which for a reactive metal can take up most or all of the contact, as that may be only 11 Å thick", "the search is short and can miss the lowest arrangement, and the barriers have no image lowering or band bending", "the k-mesh is shifted to leave out the zone's centre, so states at a band's very edge aren't sampled; a negative barrier means that the Fermi level lies in the band, and its size is rough", "VASP supplied the band edges' small steps from the k-mesh to the true extrema, and the spin–orbit shift"], "electron_barrier_eV": 0.59, "hole_barrier_eV": 1.64, "hse06_band_gap_eV": 2.22, "interface_energy_J_per_m2": 1.51, "interface_energy_with_no_reservoir_J_per_m2": 1.58, "values_are": "means over the cells", "cells_without_a_result": 0, "barrier_standard_error_eV": 0.27, "barrier_standard_error_is": "from the 0.27 eV by which such a contact's cells usually scatter", "chemical_potentials_against_the_elements_eV": {"Si": -0.36, "C": -0.36, "La": -0.34, "Zn": -0.34}, "cells": [{"contact_face": "(110)", "contact_strains_percent": [0.5, 0.5], "area_angstrom2": 40.2, "formula": "C40La12Si41Zn12", "electron_barrier_eV": 0.59, "hole_barrier_eV": 1.64, "interface_energy_J_per_m2": 1.51, "k_mesh": [6, 4, 1], "largest_force_eV_per_angstrom": 0.081, "relaxation_settled": true, "thickest_mixed_layer_angstrom": 0.0, "contact_atoms": 24, "contact_atoms_over_3.6_angstrom_from_the_semiconductors": 16, "structure_from_the_learned_potential": {"lattice_angstrom": [[3.079, 4.354, 0.0], [-6.157, 4.354, 0.0], [-1.686, -0.783, 37.067]], "species": ["La", "La", "Zn", "Zn", "Zn", "Zn", "La", "La", "C", "Si", "Si", "C", "C", "Si", "C", "Si", "Si", "Si", "C", "C", "Si", "Si", "C", "C", "C", "C", "Si", "Si", "Si", "Si", "C", "Si", "C", "Si", "C", "Si", "C", "Si", "C", "Si", "C", "Si", "C", "Si", "C", "Si", "C", "Si", "C", "Si", "C", "Si", "C", "Si", "C", "Si", "C", "Si", "C", "Si", "C", "Si", "C", "Si", "C", "Si", "C", "Si", "C", "Si", "C", "Si", "C", "Si", "C", "Si", "C", "C", "Si", "C", "C", "Si", "Si", "Si", "C", "Si", "Si", "C", "C", "Zn", "Zn", "La", "La", "La", "La", "Zn", "Zn", "Zn", "Zn", "La", "La", "Zn", "Zn", "La", "La"], "cartesian_positions_angstrom": [[0.148, 1.89, -16.094], [-2.983, 3.929, -15.918], [-0.107, 5.122, -15.532], [-2.992, 7.187, -15.506], [-4.111, 5.448, -13.663], [-1.27, 3.594, -13.514], [1.727, 4.623, -13.038], [-1.514, 6.751, -12.372], [-0.075, 3.311, -11.575], [1.388, 2.073, -11.557], [-1.802, 2.579, -11.258], [-1.562, 1.101, -10.045], [-1.521, 5.512, -10.033], [-0.045, 4.407, -10.031], [-4.6, 5.356, -10.021], [3.043, 4.34, -10.024], [-2.956, 4.361, -9.96], [-1.533, 6.538, -8.502], [0.009, 3.262, -8.503], [-3.097, 7.606, -8.49], [1.534, 2.156, -8.475], [-1.532, 2.183, -8.451], [-3.07, 3.267, -8.431], [-1.536, 5.452, -6.937], [-4.624, 5.436, -6.934], [-1.534, 1.082, -6.932], [-0.001, 4.355, -6.941], [-0.004, -0.008, -6.934], [-3.073, 4.363, -6.912], [-1.536, 6.53, -5.391], [-3.077, 3.267, -5.381], [-4.622, 6.531, -5.39], [-3.079, 7.616, -5.393], [-1.539, 2.178, -5.387], [-0.002, 3.268, -5.396], [-3.079, 4.354, -3.848], [-1.539, 5.442, -3.848], [-6.157, 4.354, -3.848], [-4.618, 5.442, -3.848], [0.0, 4.354, -3.848], [-1.539, 1.088, -3.848], [-1.539, 6.531, -2.309], [-3.079, 3.265, -2.309], [-4.618, 6.531, -2.309], [-3.079, 7.619, -2.309], [-1.539, 2.177, -2.309], [0.0, 3.265, -2.309], [-3.079, 4.354, -0.77], [-1.539, 5.442, -0.77], [-6.157, 4.354, -0.77], [-4.618, 5.442, -0.77], [0.0, 4.354, -0.77], [-1.539, 1.088, -0.77], [-1.539, 6.531, 0.77], [-3.079, 3.265, 0.77], [-4.618, 6.531, 0.77], [-3.079, 7.619, 0.77], [-1.539, 2.177, 0.77], [0.0, 3.265, 0.77], [-3.079, 4.354, 2.309], [-1.539, 5.442, 2.309], [-6.157, 4.354, 2.309], [-4.618, 5.442, 2.309], [0.0, 4.354, 2.309], [-1.539, 1.088, 2.309], [-1.539, 6.531, 3.848], [-3.079, 3.265, 3.848], [-4.618, 6.531, 3.848], [-3.079, 7.619, 3.848], [-1.539, 2.177, 3.848], [0.0, 3.265, 3.848], [-3.074, 4.364, 5.386], [-1.532, 5.452, 5.404], [-6.167, 4.349, 5.379], [-4.626, 5.433, 5.394], [0.005, 4.356, 5.391], [-1.54, 1.093, 5.383], [-3.093, 7.576, 6.904], [-1.547, 2.185, 6.939], [-3.068, 3.288, 6.931], [0.002, 3.246, 6.939], [-1.52, 6.55, 6.961], [-4.633, 6.491, 6.96], [3.006, 4.38, 8.36], [-1.554, 1.102, 8.411], [0.012, 4.415, 8.418], [-3.015, 4.452, 8.42], [-1.505, 5.503, 8.501], [-4.648, 5.376, 8.52], [1.48, 2.434, 10.059], [-1.484, 4.242, 10.52], [-1.47, 7.434, 10.531], [-1.414, 1.021, 10.875], [-3.289, 5.558, 13.156], [-0.18, 3.401, 13.388], [-0.154, 6.61, 13.391], [-6.124, 4.33, 13.423], [1.505, 2.172, 15.938], [-1.67, 4.417, 15.966], [-1.556, 1.101, 15.941], [-4.647, 3.261, 15.969], [0.013, 0.086, 18.468], [-3.095, 2.282, 18.462], [-0.071, 3.386, 18.638], [-3.164, 5.541, 18.679]]}, "structure_relaxed_in_r2scan": {"lattice_angstrom": [[3.079, 4.354, 0.0], [-6.157, 4.354, 0.0], [-1.658, -0.751, 37.202]], "species": ["La", "La", "Zn", "Zn", "Zn", "Zn", "La", "La", "C", "Si", "Si", "C", "C", "Si", "C", "Si", "Si", "Si", "C", "C", "Si", "Si", "C", "C", "C", "C", "Si", "Si", "Si", "Si", "C", "Si", "C", "Si", "C", "Si", "C", "Si", "C", "Si", "C", "Si", "C", "Si", "C", "Si", "C", "Si", "C", "Si", "C", "Si", "C", "Si", "C", "Si", "C", "Si", "C", "Si", "C", "Si", "C", "Si", "C", "Si", "C", "Si", "C", "Si", "C", "Si", "C", "Si", "C", "Si", "C", "C", "Si", "C", "C", "Si", "Si", "Si", "C", "Si", "Si", "C", "C", "Zn", "Zn", "La", "La", "La", "La", "Zn", "Zn", "Zn", "Zn", "La", "La", "Zn", "Zn", "La", "La"], "cartesian_positions_angstrom": [[0.079, 1.857, -16.053], [-3.02, 3.939, -15.969], [-0.084, 5.108, -15.592], [-3.047, 7.167, -15.556], [-4.062, 5.51, -13.668], [-1.295, 3.677, -13.52], [1.75, 4.668, -12.992], [-1.513, 6.873, -12.376], [-0.087, 3.292, -11.611], [1.404, 2.071, -11.573], [-1.832, 2.588, -11.264], [-1.567, 1.112, -10.04], [-1.518, 5.524, -10.041], [-0.049, 4.408, -10.044], [-4.609, 5.359, -10.03], [3.027, 4.331, -10.031], [-2.957, 4.378, -9.954], [-1.532, 6.549, -8.504], [0.005, 3.261, -8.506], [-3.104, 7.606, -8.482], [1.532, 2.151, -8.475], [-1.536, 2.179, -8.449], [-3.068, 3.275, -8.424], [-1.538, 5.455, -6.939], [-4.623, 5.436, -6.929], [-1.54, 1.081, -6.928], [-0.006, 4.353, -6.943], [-0.005, -0.006, -6.935], [-3.073, 4.361, -6.909], [-1.536, 6.529, -5.392], [-3.078, 3.267, -5.378], [-4.62, 6.53, -5.39], [-3.079, 7.617, -5.394], [-1.541, 2.178, -5.386], [-0.001, 3.266, -5.396], [-3.079, 4.354, -3.848], [-1.539, 5.442, -3.848], [-6.157, 4.354, -3.848], [-4.618, 5.442, -3.848], [0.0, 4.354, -3.848], [-1.539, 1.088, -3.848], [-1.539, 6.531, -2.309], [-3.079, 3.265, -2.309], [-4.618, 6.531, -2.309], [-3.079, 7.619, -2.309], [-1.539, 2.177, -2.309], [0.0, 3.265, -2.309], [-3.079, 4.354, -0.77], [-1.539, 5.442, -0.77], [-6.157, 4.354, -0.77], [-4.618, 5.442, -0.77], [0.0, 4.354, -0.77], [-1.539, 1.088, -0.77], [-1.539, 6.531, 0.77], [-3.079, 3.265, 0.77], [-4.618, 6.531, 0.77], [-3.079, 7.619, 0.77], [-1.539, 2.177, 0.77], [0.0, 3.265, 0.77], [-3.079, 4.354, 2.309], [-1.539, 5.442, 2.309], [-6.157, 4.354, 2.309], [-4.618, 5.442, 2.309], [0.0, 4.354, 2.309], [-1.539, 1.088, 2.309], [-1.539, 6.531, 3.848], [-3.079, 3.265, 3.848], [-4.618, 6.531, 3.848], [-3.079, 7.619, 3.848], [-1.539, 2.177, 3.848], [0.0, 3.265, 3.848], [-3.071, 4.37, 5.384], [-1.526, 5.458, 5.411], [-6.168, 4.347, 5.383], [-4.625, 5.434, 5.398], [0.007, 4.356, 5.386], [-1.54, 1.094, 5.375], [-3.093, 7.582, 6.917], [-1.546, 2.19, 6.916], [-3.056, 3.3, 6.923], [0.005, 3.242, 6.936], [-1.512, 6.57, 6.968], [-4.625, 6.484, 6.971], [3.004, 4.38, 8.387], [-1.552, 1.102, 8.379], [0.001, 4.424, 8.387], [-2.988, 4.449, 8.429], [-1.492, 5.543, 8.529], [-4.63, 5.376, 8.547], [1.563, 2.43, 10.126], [-1.515, 4.442, 10.509], [-1.522, 7.645, 10.618], [-1.544, 1.274, 10.75], [-3.053, 5.513, 13.376], [0.028, 3.383, 13.323], [-0.029, 6.672, 13.52], [-6.069, 4.46, 13.496], [1.448, 2.219, 15.992], [-1.549, 4.37, 15.983], [-1.573, 1.157, 16.031], [-4.653, 3.331, 16.072], [0.009, 0.163, 18.563], [-3.041, 2.272, 18.554], [-0.012, 3.365, 18.761], [-3.092, 5.544, 18.615]]}}], "notes_on_the_results": {"notes": ["the search could add or remove atoms at the chemical potentials given, as if from a reservoir, and the interface energy includes what that gained; had the two crystals been their only source, with pure elements left over, the same cells would give 1.58 J/m², or less if those elements reacted in turn"]}, "run_times": ["structure search with the learned potential PET-MAD (105 atoms): 620 s on 16 vCPUs (AMD EPYC).", "r²SCAN relaxation in our DFT code (105 atoms): 140 s on 16 vCPUs (Intel Xeon).", "r²SCAN single point in our DFT code (105 atoms): 342 s on 16 vCPUs (Intel Xeon)."]}